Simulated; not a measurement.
{"step": "SiH3N(C(CH3)(NCH3))(CH3)* → Me-amd* + SiH3*", "abbreviations": {"Me-amd": "N,N'-dimethylacetamidinate, C4H9N2"}, "face": "Rh(111)", "about": "Part of a network of reactions for the thermal atomic layer deposition of Rh on itself. The slab was cut from the crystal at rev-vdW-DF2's lattice (a = 3.811 Å), and is 6.6 Å thick, with its lowest 50% of atoms held. In rev-vdW-DF2's tests of this slab with Cl, CO and an adatom, a finer k-mesh than the energies' moved an energy of adsorption by up to 0.01 eV (0.6%), a wider cell (where the site was the same) by 0.04 eV (2.1%), and more held layers by 0.06 eV (3.0%), where the percentages are of those energies' mean size. The clean slab has no moment in rev-vdW-DF2, but r²SCAN+rVV10 has a magnetic state that is 3 meV an atom lower, which isn't used.", "method": "Plane-wave PAW DFT in our DFT code. rev-vdW-DF2 made the structures and vibrations, from starts that learned potentials proposed, and r²SCAN+rVV10, optB88-vdW and RPBE are single points on those structures. optB88-vdW is close kin to rev-vdW-DF2, so their agreement shows little, and RPBE has no dispersion, so it binds large fragments too weakly. A star marks what is adsorbed. Each fragment is alone in its cell on a clean face, where a film that grows is crowded and rough. Energies are electronic, with no zero-point energy unless they say so. The slab is Rh64, with its lowest 32 atoms held, in a cell of 1.01 nm² by 27.5 Å, with a dipole correction. Its k-mesh is 2×2 shifted for structures and 3×3 shifted for energies, which are extrapolated from a Gaussian smearing of 0.2 eV. Each energy had a search for lower electronic states. rev-vdW-DF2's also tested for a magnet, and the other methods have spin only where it found one. Wavenumbers are with the slab held still, so by the reduced mass the stretch of a bond to one of its atoms is too low, by up to about half where that atom is much the lighter. Reactants and products are each at their lowest found, and apart, from runs that aren't among those timed here. For a metal complex that any cycle doses, a whole silane, H2, O2, O3 and N2O, that is only among the forms in which it lands from the gas. Free molecules and solids were relaxed in rev-vdW-DF2 too, in cells and meshes of their own, and each method has one cutoff for them and the slab. Atoms count as bonded within 1.22 times the sum of their covalent radii plus 0.1 Å, and hollows of different stacking aren't told apart.", "search": "The learned potential PET-MAD began 36 scans and 80 guesses with the bonds half made, and refined the lowest. Another learned potential climbed from 32 copies of the lowest tops. DFT tried 3 of the lowest paths, and a lower one may exist. Moves between sites and conformers are taken to be faster than the step. One calculator jumped between all these structures, which is the likely cause of any warning on its trajectory's energy.", "known_errors": ["Against 15 barriers of small molecules on Ru, Rh, Ir and NiAl, derived from measurements (three are those of functionals that match molecular beams, one of them RPBE), the mean absolute error was 0.41 eV (46% of the mean size) in rev-vdW-DF2, 0.50 (55%) in r²SCAN+rVV10, 0.35 (39%) in optB88-vdW and 0.16 (18%) in RPBE. On average rev-vdW-DF2 put the 7 from the gas 0.56 eV (77%) too low, the 5 splittings on the surface 0.29 eV (31%) too low and the 3 recombinations 0.28 eV (22%) too high. In rev-vdW-DF2, 29 differences between them of over 0.2 eV (0.87 on average) were 58% off, and 86% had the right sign. So rev-vdW-DF2 missed our pass mark (0.2 eV and 25%, with differences under 50% off and 85% right in sign). RPBE met it. Trends between faces are barely tested. No measured case had a halogen, a precursor or a large ligand, or was on Mo or a silicide.", "A random 162 steps were searched again on PET-MAD alone, about three times as hard and from another seed. In rev-vdW-DF2 its top was over 0.1 eV lower (about 14% of a typical barrier) in 24, and that much higher in 11. Only 10 of the lower ones were converged saddles that lead to the products, and those were at most 0.5 eV lower.", "As a test of the program alone, VASP made r²SCAN+rVV10 single points on the same structures for 1099 steps of smaller fragments without spin. Its barriers differed from our DFT code's by a mean 0.004 eV (0.6% of their mean size), and by at most 0.03."], "outcome": "On the lowest proposed path DFT couldn't converge this step's saddle, so the barrier is only an estimate, which may be too high or too low. The top is no stationary point: DFT relaxed it with its reacting coordinates held where PET-MAD's path was highest, and with springs on any other bond within the adsorbate that was about to part. Its distances from the slab were held too, as a first relaxation slid away from that point or was otherwise unsound. ", "in_rev-vdW-DF2": {"apart": {"Me-amd*": "N to 1 Rh (×2)"}, "at_the_top": {"bonds_to_the_slab_Å": "none, and the nearest contact is 2.08 Å", "own_bonds_Å": {"C1–N5": 1.45, "N5–C6": 1.29, "C6–C7": 1.5, "C6–N11": 1.38, "N11–C12": 1.43, "C12–H13": 1.14, "N11–Si16": 1.79, "Si16–H17": 1.5, "Si16–H18": 1.49, "Si16–H19": 1.49}, "bader_charge_e": 0.09, "bader_charges_e": {"C1": 0.36, "N5": -1.15, "C6": 1.03, "C7": -0.01, "N11": -1.42, "C12": 0.37, "Si16": 2.75}, "work_function_eV": {"clean": 5.43, "with_it": 5.12}, "largest_move_of_a_slab_atom_Å": 0.03, "wavenumbers_cm-1": "38i 18i 19 32 38 48 61 92 111 121 170 211 250 307 333 347 425 525 535 644 668 685 820 882 936 947 957 984 1045 1068 1080 1109 1130 1229 1289 1302 1347 1358 1379 1389 1415 1425 1437 1455 1610 2100 2170 2186 2419 2723 2893 2941 2942 2990 3009 3039 3047", "structure_Å": "C1 0.00 0.00 5.22; H2 0.47 -0.40 4.30; H3 -0.51 -0.83 5.73; H4 0.81 0.35 5.89; N5 -0.96 1.05 4.95; C6 -0.74 1.99 4.09; C7 0.45 2.16 3.21; H8 0.24 1.69 2.22; H9 0.70 3.21 3.01; H10 1.34 1.66 3.62; N11 -1.81 2.87 4.01; C12 -1.81 4.03 3.17; H13 -1.80 3.74 2.06; H14 -2.74 4.60 3.32; H15 -0.94 4.69 3.33; Si16 -3.10 2.33 5.12; H17 -4.13 3.39 4.84; H18 -3.71 1.03 4.76; H19 -2.75 2.44 6.56"}}, "notes": ["SiH3N(C(CH3)(NCH3))(CH3)* has no energy, as it relaxed to SiHN(C(CH3)(NCH3))(CH3)* + 2 H*.", "SiH3* has no energy, as it relaxed to 3 H* + Si*."], "doubts": ["Some of these results are doubtful; see the notes after them."], "notes_on_the_results": {"doubts": ["On PET-MAD the molecule broke as it landed in 103 of 112 tries, so it probably also has a faster way to split than this one."]}, "run_times": ["a search for a fragment's poses with the learned potential PET-MAD (83 atoms): 1,160 s on 16 vCPUs (AMD EPYC).", "a search for a step's saddles with the learned potential PET-MAD (83 atoms): 3,405 s on 16 vCPUs (AMD EPYC).", "rev-vdW-DF2 search for a saddle and its ends in our DFT code, with the learned potential PET-MAD choosing the steps (83 atoms): 4,314 s on 16 vCPUs (Intel Xeon).", "rev-vdW-DF2 relaxation of a slab in our DFT code (64 atoms): 27 s on 16 vCPUs (AMD EPYC).", "rev-vdW-DF2 single point on a slab in our DFT code, with a search for lower electronic states, 3 runs (64 to 83 atoms): 22 to 929 s each on 16 vCPUs (AMD EPYC, Intel Xeon).", "r²SCAN+rVV10 single point on a slab in our DFT code, with a search for lower electronic states, 2 runs (64 to 83 atoms): 122 to 160 s each on 16 vCPUs (AMD EPYC).", "optB88-vdW single point on a slab in our DFT code, with a search for lower electronic states, 2 runs (64 to 83 atoms): 34 to 55 s each on 16 vCPUs (AMD EPYC).", "RPBE single point on a slab in our DFT code, with a search for lower electronic states, 2 runs (64 to 83 atoms): 29 to 50 s each on 16 vCPUs (AMD EPYC).", "searches for saddles and their ends with a learned potential, and not DFT (83 atoms): 26 s on one shared H100.", "rev-vdW-DF2 relaxation of a held top in our DFT code, with the learned potential PET-MAD choosing the steps (83 atoms): 72 s on 16 vCPUs (AMD EPYC).", "rev-vdW-DF2 force constants of an adsorbate by finite differences in our DFT code, 4 runs (83 atoms): 395 to 585 s each on 16 vCPUs (AMD EPYC)."]}